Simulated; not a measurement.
{"formula": "Fe5Co6Si", "space_group": "Immm", "property": "band gap", "method": {"name": "HSE06, without phonons or spin–orbit coupling", "program": "dft", "known_error": "In our tests HSE06 closed several narrow gaps, of up to 0.3 eV, and an optical one of 0.75 eV. A zero can also be false where the real crystal has a lower symmetry."}, "notes": ["The remaining notes are on the crystal's structure and ground state.", "r²SCAN puts the magnetic metals Cr, Fe and Co too low in energy beside many of their compounds, so one that has been made can seem unstable, most of all where that element is among its competing phases.", "r²SCAN can give a metal moments that are too large, or that the real one lacks, and can choose the wrong order."], "values": {"band_gap_eV": 0.0}, "structure": {"cell": {"a": 3.999, "b": 5.653, "c": 12.004}, "sites": [["Fe", "2a", 0, 0, 0], ["Fe", "4i", 0, 0, 0.3333], ["Fe", "4j", 0.5, 0, 0.1668], ["Co", "4h", 0, 0.2485, 0.5], ["Co", "8l", 0, 0.2503, 0.1664], ["Si", "2d", 0.5, 0, 0.5]], "relaxed_in": "r²SCAN", "starting_structure": "a calculated one from the Alexandria database"}, "ground_state": {"method": "r²SCAN", "program": "dft", "energy_above_hull_meV_per_atom": 13, "band_gap_eV": 0.0, "magnetic_order": "ferromagnetic"}, "notes_on_the_results": {"notes": ["It isn't counted as a half-metal in HSE06: the minority spin has a gap of 0.60 eV, but the Fermi level lies at or beyond its upper edge."]}, "run_times": {"this_property": ["HSE06 single point with band energies (12 atoms, 135 k-points, bands at 15 k-points, spin-polarised): 13 min on 16 vCPUs (AMD EPYC).", "HSE06 single point (12 atoms, 135 k-points, spin-polarised): 4.1 min on 16 vCPUs (AMD EPYC).", "Together these used 4.6 vCPU-hours."]}}